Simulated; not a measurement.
{"formula": "Rb2CaH2Cl2", "space_group": "I4/mmm", "property": "relaxed structure and formation energy", "method": {"name": "r²SCAN+rVV10", "program": "dft"}, "notes": ["A learned potential took the relaxation's first steps, and DFT finished it. No distortion of lower symmetry was looked for, except any that an order of spins or orbitals brings, so the crystal may be unstable against one.", "The hull is built from a list of measured and predicted phases of these elements, in the same method. Most of those were relaxed by a learned potential and then loosely by DFT, which in a few left the potential's cell as it was.", "The formation energy leaves out zero-point energy, which matters with so much hydrogen.", "The formation energy is relative to bcc Rb, fcc Ca, H₂ molecules and Cl₂ molecules.", "Our list of phases has no other structure of this formula, so none was compared.", "The gap in r²SCAN+rVV10 is typically 20 to 30% too narrow, by our tests."], "structure": {"cell": {"a": 4.589, "c": 16.544}, "sites": [["Rb", "4e", 0, 0, 0.3625], ["Ca", "2a", 0, 0, 0], ["H", "4c", 0, 0.5, 0], ["Cl", "4e", 0, 0, 0.1647]], "relaxed_in": "r²SCAN+rVV10", "before_relaxation": {"source": "a calculated one from the Alexandria database", "space_group": "I4/mmm", "cell": {"a": 4.656, "c": 16.924}, "sites": [["Rb", "4e", 0, 0, 0.3623], ["Ca", "2a", 0, 0, 0], ["H", "4c", 0, 0.5, 0], ["Cl", "4e", 0, 0, 0.1622]]}}, "values": {"formation_energy_eV_per_atom": -1.545, "energy_above_hull_meV_per_atom": 58, "cohesive_energy_eV_per_atom": 3.14, "band_gap_eV": 4.24, "gap_is_direct": true, "least_direct_gap_eV": 4.24, "density_g_per_cm3": 2.71, "volume_Å3_per_atom": 24.88, "magnetic_order": "none", "dimensions_of_bonding": 3, "is_polar": false, "nearest_neighbours_Å": {"Ca–H": 2.29, "Ca–Cl": 2.72, "Rb–H": 3.23}, "neighbours": {"Rb": "4 H at 3.23 Å and 5 Cl (1 at 3.27 and 4 at 3.28 Å)", "Ca": "4 H at 2.29 Å and 2 Cl at 2.72 Å (Cl–Ca–Cl 180°) [CaH₄Cl₂ octahedron]", "H": "2 Ca at 2.29 Å (180° apart) and 4 Rb at 3.23 Å", "Cl": "1 Ca at 2.72 Å and 5 Rb (1 at 3.27 and 4 at 3.28 Å)"}, "shortest_distances_of_other_pairs_Å": {"Rb–Ca": 3.96}, "lowest_mixture_of_other_formulas": [{"formula": "RbCl", "space_group": "Pm-3m", "share_of_atoms": 0.571, "formation_energy_eV_per_atom": -2.282, "structure_is_from": "the Materials Project"}, {"formula": "CaH2", "space_group": "Pnma", "share_of_atoms": 0.429, "formation_energy_eV_per_atom": -0.697, "structure_is_from": "the Materials Project"}], "energy_above_that_mixture_meV_per_atom": 58}, "notes_on_the_results": {"notes": ["Through its 4 H and 2 Cl, Ca shares corners with 4 Ca (Ca–H–Ca 180°). That count leaves out Rb.", "The RbCl in the mixture lies 5 meV per atom below its usual form, which is in space group Fm-3m (COD 9009736).", "No moments survive from a start with parallel spins.", "The band gap is direct, at the zone-boundary point k = (0.5, 0.5, 0). Here k is in the reciprocal axes of the conventional cell."], "on_the_method": {"known_error": "On compounds with a large volume per atom in our tests, it missed measured formation enthalpies by 0.06 eV per atom and volumes by 1.7% on average. Its competing phases and elements may have used any of our builds. Put on one zero, their energies agreed within 0.13 meV per atom in nine of ten, but about one magnetic run in fifty ended in another state."}}, "run_times": {"relaxation_and_ground_state": ["The learned potential PET-MAD, first guess at the structure, which DFT may not use (7 atoms): 10 s on 4 vCPUs (AMD EPYC).", "r²SCAN+rVV10 single point, 2 runs (7 atoms): 7 s (243 k-points) and 10 s (75 k-points, spin-polarised) on 4 vCPUs (Intel Xeon).", "r²SCAN+rVV10 relaxation (7 atoms, 75 k-points, 5 steps): 17 s on 4 vCPUs (Intel Xeon).", "r²SCAN+rVV10 single point with band energies, 2 runs (7 atoms, 75 k-points): 5 s (bands at 4 k-points) and 9 s (bands at 55 k-points) on 4 vCPUs (Intel Xeon).", "Together these used 3.9 vCPU-minutes."]}}